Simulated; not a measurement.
{"subject": "A step of wet etching: the Ge–Ge bond of Ge(OGeH₃)₃–GeH₃, attacked in water by HF, with 3 further water molecules", "context": "The cluster is a free molecule that stands for one site of germanium under its native oxide, with no lattice to hold it. The etchant is met in dilute HF. Clusters and etchants are crossed systematically, so this needn't be a workable etch, and one step's rate isn't a film's etch rate.", "cluster_smiles": "[GeH3][O][Ge:1]([O][GeH3])([O][GeH3])[GeH3:2]", "etchant_smiles": "[FH:3]", "numbered_atoms": "1 is the centre, 2 leaves it, and 3 or an atom like it attacks. Protons on N, O, S and halogens are free to move, so the names are of the starting forms.", "total_charge": 0, "method": {"search": "A learned potential (OrbMol-v2), with a correction for the solvent that we fitted to DFT, searched at random for the complexes, intermediates and saddles, with protons passing directly or by way of the other molecules. It kept only paths on which the named etchant breaks the named bond, though a water may bind the centre too, and which leave the cluster's other bonds whole. So an attack by another of the molecules, on another bond or on a capping group may be faster. Most of that search ran on a quicker network that we taught to copy the potential, which then refined the lowest. All structures are closed shells, so no path by way of radicals, or of the solid's own electrons and holes, was searched.", "structures_and_vibrations": "B3LYP-D4 in PySCF, in a C-PCM continuum of water with SMD's radii (but at least 2 Å for metals), then converged the lowest candidates, followed each saddle downhill to both its ends by relaxations in short steps, and gave the vibrations, by differences of its forces. Its basis is def2-SVP on H to F, and def2-TZVP on heavier atoms without the main groups' f functions, with diffuse functions on N, chalcogens and halogens. Every structure, vibration and energy here is from DFT or beyond. ", "energies": "Final energies are single points by PySCF, in the def2-TZVPD basis with density fitting, in SMD's continuum of water at 25 °C, with SMD18's radii for Br and I and at least 2 Å for each metal. Elements past Kr have def2's scalar-relativistic core potentials, and there is no other relativity, no spin–orbit coupling and no counterpoise correction. The second continuum is C-PCM, with 1.2 times the van der Waals radii (1.32 Å for H, and at least 2.4 Å for metals) and no surface tensions. The values in a vacuum are on the same structures. There most ions with two or more negative charges don't bind their last electrons, which only the basis holds in.", "charges_and_bond_orders": "Charges, Wiberg's bond orders (both in intrinsic atomic orbitals) and frontier levels are ωB97M-V's in SMD. Atoms are numbered by their lines in that point's own structure, and angles are in degrees.", "free_energies": "A free energy adds to each method's energy the zero-point and thermal terms of a rigid rotor and harmonic oscillator, with Grimme's free-rotor entropy for soft modes, at 1 mol/L. Each state is the lowest arrangement that was found for it, with no symmetry number or entropy of conformers, so values are for one bond. Changes of conformer and of hydrogen bonds, the moves of protons away from an intermediate's centre or within the reactants' and products' complexes, and a metal's uptake of water are all taken to be fast.", "barriers_and_rates": "The barrier is the largest rise in free energy along the path, from the separate reactants, their complex, or any intermediate that is reached before that rise's top. B3LYP-D4, with estimated thermal terms, judges which minima off the path are so reached. But where such a minimum seemed deep enough to raise the barrier, and its way in lay within about 30 kJ/mol of that top, ωB97M-V at 25 °C settles it for all methods. Every method's barrier is along the path that is lowest by ωB97M-V, which needn't be its own lowest. Rates are Eyring's, with no tunnelling or recrossing. The continuum is that of pure water at 25 °C at every temperature, which is a rough stand-in for a hot or concentrated bath, and its own entropy is counted in the energy. Bringing molecules together costs a gas's entropy here, so a barrier from the separate reactants probably grows too fast with temperature, by roughly 15 kJ/mol in 100 K, and these rates give no reliable activation energy."}, "known_errors": "These calculations missed their check against measurements, in every method. On 31 measured rates of molecules in water, ωB97M-V's barriers are 13 kJ/mol (17%) off on average, which is over a hundredfold in rate. It orders 49 of 53 clearly different pairs of molecules' rates rightly, but its differences are about as far off as the measured ones are large. Against 19 etch rates of Si, Ge and their compounds, each taken as one site's barrier, it's 27 kJ/mol (30%) off, and orders only 16 of 21 clear pairs rightly, so it doesn't predict selectivities. Its 22 activation energies are 30 kJ/mol (51%) too low on average. No molecule tested an oxidation, fluoride's attack on Si, or any bond of Si or Ge but Si–O, and nothing tested HfO₂, ZrO₂, a low-k film or any III–V compound but AlN. For bonds of Ge, ωB97M-V rightly makes SiGe slower than Si in TMAH, but with a barrier 40 kJ/mol (46%) too high. That of Ge in H₂O₂ is 57 (83%) too high, which wrongly makes it slower than Si there, though it really etches far faster. In our own tests, three new searches in place of the one, with an earlier and less thorough way of following them up, moved 102 barriers by 4 kJ/mol (6%) on average, 13 of them by over 10, and by at most 26. Converging and vibrating the structures again in a triple-zeta basis on every atom moved 21 smaller cases' barriers by 1.2 kJ/mol (1.4%) on average, and by at most 4. The forces leave out the grid's response. Adding it, on a finer grid, moved 34 structures' free energies by 0.3 kJ/mol on average (0.4% of a typical barrier), and by at most 3.", "separate_reactants": {"about": "The zero of every level is the cluster alone at 1 mol/L, and the etchant together with its waters at 1 mol/L, each in the continuum.", "cluster": {"centre": "Ge3", "centre's_charge": 1.32, "centre's_neighbours": [{"atoms": "Ge3–Ge4", "group": "GeH₃, which leaves", "length_ang": 2.429, "bond_order": 0.91, "charge": 0.29}, {"atoms": "Ge3–O2", "group": "O(Ge)", "length_ang": 1.794, "bond_order": 0.75, "charge": -0.95, "hydrogen_bonds_accepted": 0, "angle_from_the_leaving_atom": 113}, {"atoms": "Ge3–O5", "group": "O(Ge)", "length_ang": 1.794, "bond_order": 0.75, "charge": -0.95, "hydrogen_bonds_accepted": 0, "angle_from_the_leaving_atom": 113}, {"atoms": "Ge3–O7", "group": "O(Ge)", "length_ang": 1.794, "bond_order": 0.75, "charge": -0.95, "hydrogen_bonds_accepted": 0, "angle_from_the_leaving_atom": 113}], "highest_filled_eV": -9.832, "lowest_empty_eV": 0.887}, "etchant_with_its_waters": {"molecules": "HF + 3 H₂O", "highest_filled_eV": -11.694}}, "mechanism": "associative: the centre takes a new group, and the bond breaks afterwards", "lowest_path_found": [{"point": "the reactants' complex", "molecules": "Ge₅H₁₂O₃ + HF + 3 H₂O", "free_energy_at_25_C_kJ_per_mol": {"ωB97M-V": 17.8, "PBE0-D3(BJ)": 13.7, "r²SCAN-D4": 14.5, "LC-ωPBE-D3(BJ)": 15.9, "ωB97M-V in C-PCM": 30.4}, "energy_without_thermal_terms_by_ωB97M-V_kJ_per_mol": -38.9, "centre": "Ge3", "centre's_charge": 1.31, "centre's_neighbours": [{"atoms": "Ge3–Ge8", "group": "GeH₃, which leaves", "length_ang": 2.431, "bond_order": 0.91, "charge": 0.28}, {"atoms": "Ge3–O2", "group": "O(Ge)", "length_ang": 1.801, "bond_order": 0.73, "charge": -0.91, "hydrogen_bonds_accepted": 1, "angle_from_the_leaving_atom": 111}, {"atoms": "Ge3–O4", "group": "O(Ge)", "length_ang": 1.807, "bond_order": 0.72, "charge": -0.89, "hydrogen_bonds_accepted": 2, "angle_from_the_leaving_atom": 112}, {"atoms": "Ge3–O6", "group": "O(Ge)", "length_ang": 1.784, "bond_order": 0.78, "charge": -0.93, "hydrogen_bonds_accepted": 0, "angle_from_the_leaving_atom": 119}]}, {"point": "saddle 1", "what": "Between the two ends of its descents, Ge3–F9 forms, H25 moves from F9 to O12 and H30 moves from O12 to O11.", "unstable_mode_per_cm": "530i", "that_mode_mostly_changes": ["O12–H30", "O11–H30"], "free_energy_at_25_C_kJ_per_mol": {"ωB97M-V": 51.7, "PBE0-D3(BJ)": 48.8, "r²SCAN-D4": 38.8, "LC-ωPBE-D3(BJ)": 50.7, "ωB97M-V in C-PCM": 61.3}, "energy_without_thermal_terms_by_ωB97M-V_kJ_per_mol": -8.9, "centre": "Ge3", "centre's_charge": 1.3, "centre's_neighbours": [{"atoms": "Ge3–Ge8", "group": "GeH₃, which leaves", "length_ang": 2.425, "bond_order": 0.91, "charge": 0.3}, {"atoms": "Ge3–O2", "group": "O(Ge)", "length_ang": 1.795, "bond_order": 0.75, "charge": -0.9, "hydrogen_bonds_accepted": 1, "angle_from_the_leaving_atom": 124}, {"atoms": "Ge3–O4", "group": "O(Ge)", "length_ang": 1.812, "bond_order": 0.72, "charge": -0.95, "hydrogen_bonds_accepted": 0, "angle_from_the_leaving_atom": 107}, {"atoms": "Ge3–O6", "group": "O(Ge)", "length_ang": 1.817, "bond_order": 0.69, "charge": -0.9, "hydrogen_bonds_accepted": 1, "angle_from_the_leaving_atom": 116}, {"atoms": "Ge3–F9", "group": "F", "length_ang": 2.664, "bond_order": 0.09, "charge": -0.7, "hydrogen_bonds_accepted": 1, "angle_from_the_leaving_atom": 71}], "other_changing_bonds": [{"atoms": "F9–H25", "length_ang": 1.333, "bond_order": 0.26}, {"atoms": "O11–H30", "length_ang": 1.155, "bond_order": 0.47}, {"atoms": "O12–H25", "length_ang": 1.073, "bond_order": 0.58}, {"atoms": "O12–H30", "length_ang": 1.272, "bond_order": 0.37}]}, {"point": "intermediate 1", "what": "an adduct", "molecules": "Ge₅H₁₂O₃F⁻ + H₃O⁺ + 2 H₂O", "free_energy_at_25_C_kJ_per_mol": {"ωB97M-V": 50.5, "PBE0-D3(BJ)": 51.1, "r²SCAN-D4": 36.1, "LC-ωPBE-D3(BJ)": 53.8, "ωB97M-V in C-PCM": 50.6}, "energy_without_thermal_terms_by_ωB97M-V_kJ_per_mol": -20.0, "centre": "Ge3", "centre's_charge": 1.34, "centre's_neighbours": [{"atoms": "Ge3–Ge8", "group": "GeH₃, which leaves", "length_ang": 2.435, "bond_order": 0.89, "charge": 0.24}, {"atoms": "Ge3–O2", "group": "O(Ge)", "length_ang": 1.832, "bond_order": 0.68, "charge": -0.88, "hydrogen_bonds_accepted": 1, "angle_from_the_leaving_atom": 123}, {"atoms": "Ge3–O4", "group": "O(Ge)", "length_ang": 1.822, "bond_order": 0.69, "charge": -0.9, "hydrogen_bonds_accepted": 1, "angle_from_the_leaving_atom": 125}, {"atoms": "Ge3–O6", "group": "O(Ge)", "length_ang": 1.905, "bond_order": 0.56, "charge": -0.94, "hydrogen_bonds_accepted": 1, "angle_from_the_leaving_atom": 98}, {"atoms": "Ge3–F9", "group": "F", "length_ang": 1.985, "bond_order": 0.36, "charge": -0.66, "hydrogen_bonds_accepted": 0, "angle_from_the_leaving_atom": 85}]}, {"point": "saddle 2", "what": "Between the two ends of its descents, Ge3–Ge8 breaks.", "unstable_mode_per_cm": "73i", "that_mode_mostly_changes": ["Ge3–Ge8"], "free_energy_at_25_C_kJ_per_mol": {"ωB97M-V": 156.8, "PBE0-D3(BJ)": 157.5, "r²SCAN-D4": 150.2, "LC-ωPBE-D3(BJ)": 171.1, "ωB97M-V in C-PCM": 170.5}, "energy_without_thermal_terms_by_ωB97M-V_kJ_per_mol": 96.1, "centre": "Ge3", "centre's_charge": 1.75, "centre's_neighbours": [{"atoms": "Ge3–Ge8", "group": "GeH₃, which leaves", "length_ang": 3.401, "bond_order": 0.13, "charge": -0.37}, {"atoms": "Ge3–O2", "group": "O(Ge)", "length_ang": 1.757, "bond_order": 0.8, "charge": -0.9, "hydrogen_bonds_accepted": 1, "angle_from_the_leaving_atom": 86}, {"atoms": "Ge3–O4", "group": "O(Ge)", "length_ang": 1.747, "bond_order": 0.82, "charge": -0.92, "hydrogen_bonds_accepted": 0, "angle_from_the_leaving_atom": 71}, {"atoms": "Ge3–O6", "group": "O(Ge)", "length_ang": 1.773, "bond_order": 0.76, "charge": -0.89, "hydrogen_bonds_accepted": 1, "angle_from_the_leaving_atom": 84}, {"atoms": "Ge3–F9", "group": "F", "length_ang": 1.792, "bond_order": 0.57, "charge": -0.6, "hydrogen_bonds_accepted": 0, "angle_from_the_leaving_atom": 173}]}, {"point": "intermediate 2", "what": "an intermediate with the bond broken and a new group on the centre", "molecules": "Ge₄H₉O₃F + GeH₃⁻ + H₃O⁺ + 2 H₂O", "free_energy_at_25_C_kJ_per_mol": {"ωB97M-V": 140.3, "PBE0-D3(BJ)": 139.3, "r²SCAN-D4": 134.6, "LC-ωPBE-D3(BJ)": 154.7, "ωB97M-V in C-PCM": 163.8}, "energy_without_thermal_terms_by_ωB97M-V_kJ_per_mol": 83.0, "centre": "Ge3", "centre's_charge": 1.8, "centre's_neighbours": [{"atoms": "Ge3–Ge8", "group": "GeH₃, which leaves", "length_ang": 4.482, "bond_order": 0, "charge": -0.38}, {"atoms": "Ge3–O2", "group": "O(Ge)", "length_ang": 1.751, "bond_order": 0.81, "charge": -0.9, "hydrogen_bonds_accepted": 1, "angle_from_the_leaving_atom": 70}, {"atoms": "Ge3–O4", "group": "O(Ge)", "length_ang": 1.761, "bond_order": 0.78, "charge": -0.89, "hydrogen_bonds_accepted": 1, "angle_from_the_leaving_atom": 64}, {"atoms": "Ge3–O6", "group": "O(Ge)", "length_ang": 1.741, "bond_order": 0.83, "charge": -0.93, "hydrogen_bonds_accepted": 0, "angle_from_the_leaving_atom": 92}, {"atoms": "Ge3–F9", "group": "F", "length_ang": 1.768, "bond_order": 0.61, "charge": -0.58, "hydrogen_bonds_accepted": 0, "angle_from_the_leaving_atom": 163}]}, {"point": "saddle 3", "what": "Between the two ends of its descents, H27 moves from O10 to O12 and H30 moves from O12 to Ge8.", "unstable_mode_per_cm": "193i", "that_mode_mostly_changes": ["O10–H27", "Ge8–H30", "O12–H27"], "free_energy_at_25_C_kJ_per_mol": {"ωB97M-V": 141.2, "PBE0-D3(BJ)": 140.0, "r²SCAN-D4": 133.1, "LC-ωPBE-D3(BJ)": 150.9, "ωB97M-V in C-PCM": 153.2}, "energy_without_thermal_terms_by_ωB97M-V_kJ_per_mol": 90.9, "centre": "Ge3", "centre's_charge": 1.8, "centre's_neighbours": [{"atoms": "Ge3–Ge8", "group": "GeH₃, which leaves", "length_ang": 4.224, "bond_order": 0, "charge": -0.3}, {"atoms": "Ge3–O2", "group": "O(Ge)", "length_ang": 1.752, "bond_order": 0.8, "charge": -0.91, "hydrogen_bonds_accepted": 1, "angle_from_the_leaving_atom": 71}, {"atoms": "Ge3–O4", "group": "O(Ge)", "length_ang": 1.755, "bond_order": 0.79, "charge": -0.9, "hydrogen_bonds_accepted": 1, "angle_from_the_leaving_atom": 64}, {"atoms": "Ge3–O6", "group": "O(Ge)", "length_ang": 1.739, "bond_order": 0.84, "charge": -0.93, "hydrogen_bonds_accepted": 0, "angle_from_the_leaving_atom": 93}, {"atoms": "Ge3–F9", "group": "F", "length_ang": 1.77, "bond_order": 0.61, "charge": -0.58, "hydrogen_bonds_accepted": 0, "angle_from_the_leaving_atom": 163}], "other_changing_bonds": [{"atoms": "Ge8–H30", "length_ang": 2.095, "bond_order": 0.3}, {"atoms": "O10–H27", "length_ang": 1.34, "bond_order": 0.31}, {"atoms": "O12–H27", "length_ang": 1.111, "bond_order": 0.53}, {"atoms": "O12–H30", "length_ang": 1.076, "bond_order": 0.58}]}, {"point": "the products' complex", "molecules": "Ge₄H₁₁O₄F + GeH₄ + 2 H₂O", "free_energy_at_25_C_kJ_per_mol": {"ωB97M-V": 9.6, "PBE0-D3(BJ)": 31.7, "r²SCAN-D4": 12.3, "LC-ωPBE-D3(BJ)": 15.1, "ωB97M-V in C-PCM": 6.8}, "energy_without_thermal_terms_by_ωB97M-V_kJ_per_mol": -45.5, "centre": "Ge3", "centre's_charge": 1.74, "centre's_neighbours": [{"atoms": "Ge3–Ge8", "group": "GeH₄, which leaves", "length_ang": 4.201, "bond_order": 0, "charge": 0.38}, {"atoms": "Ge3–O2", "group": "O(Ge)", "length_ang": 1.79, "bond_order": 0.72, "charge": -0.92, "hydrogen_bonds_accepted": 1}, {"atoms": "Ge3–O4", "group": "O(Ge)", "length_ang": 1.775, "bond_order": 0.75, "charge": -0.93, "hydrogen_bonds_accepted": 0}, {"atoms": "Ge3–O6", "group": "OH(Ge)", "length_ang": 1.972, "bond_order": 0.43, "charge": -0.78, "hydrogen_bonds_accepted": 0}, {"atoms": "Ge3–F9", "group": "F", "length_ang": 1.867, "bond_order": 0.47, "charge": -0.62, "hydrogen_bonds_accepted": 0}, {"atoms": "Ge3–O11", "group": "OH", "length_ang": 1.794, "bond_order": 0.74, "charge": -0.87, "hydrogen_bonds_accepted": 0}]}], "barrier": {"at_25_C_kJ_per_mol": {"ωB97M-V": 156.8, "PBE0-D3(BJ)": 157.5, "r²SCAN-D4": 150.2, "LC-ωPBE-D3(BJ)": 171.1, "ωB97M-V in C-PCM": 170.5}, "range_over_the_methods_kJ_per_mol": 20.9, "that_range_as_percent_of_ωB97M-V's_barrier": 13, "by_ωB97M-V_it_runs": "from the separate reactants to saddle 2", "its_parts_by_ωB97M-V_kJ_per_mol": {"energy_in_a_vacuum": 126.9, "the_continuum": -30.9, "zero_point_energy": 4.6, "thermal_enthalpy": -0.9, "minus_T_times_entropy": 57.1}, "the_same_rise_by_the_structures'_B3LYP-D4_kJ_per_mol": 166.3}, "rates": [{"celsius": 25, "barrier_by_ωB97M-V_kJ_per_mol": 156.8, "log10_of_the_rate_per_second_with_1_mol_per_L_of_etchant": {"ωB97M-V": -14.7, "PBE0-D3(BJ)": -14.8, "r²SCAN-D4": -13.5, "LC-ωPBE-D3(BJ)": -17.2, "ωB97M-V in C-PCM": -17.1}, "log10_of_the_dilute_rate_constant_from_the_separate_reactants_by_ωB97M-V_L_per_mol_s": -14.7}, {"celsius": 80, "barrier_by_ωB97M-V_kJ_per_mol": 167.6, "log10_of_the_rate_per_second_with_1_mol_per_L_of_etchant": {"ωB97M-V": -11.9, "PBE0-D3(BJ)": -12.0, "r²SCAN-D4": -10.9, "LC-ωPBE-D3(BJ)": -14.0, "ωB97M-V in C-PCM": -13.9}}], "other_minima": [{"point": "intermediate 3", "what": "an adduct", "molecules": "Ge₅H₁₃O₃F + 3 H₂O", "free_energy_at_25_C_kJ_per_mol": {"ωB97M-V": 14.7, "PBE0-D3(BJ)": 22.9, "r²SCAN-D4": 15.1, "LC-ωPBE-D3(BJ)": 21.5, "ωB97M-V in C-PCM": 19.3}, "energy_without_thermal_terms_by_ωB97M-V_kJ_per_mol": -50.7, "centre": "Ge3", "centre's_charge": 1.33, "centre's_neighbours": [{"atoms": "Ge3–Ge8", "group": "GeH₃, which leaves", "length_ang": 2.437, "bond_order": 0.9, "charge": 0.28}, {"atoms": "Ge3–O2", "group": "O(Ge)", "length_ang": 1.798, "bond_order": 0.74, "charge": -0.9, "hydrogen_bonds_accepted": 1, "angle_from_the_leaving_atom": 125}, {"atoms": "Ge3–O4", "group": "OH(Ge)", "length_ang": 2.234, "bond_order": 0.27, "charge": -0.81, "hydrogen_bonds_accepted": 0, "angle_from_the_leaving_atom": 89}, {"atoms": "Ge3–O6", "group": "O(Ge)", "length_ang": 1.795, "bond_order": 0.74, "charge": -0.9, "hydrogen_bonds_accepted": 1, "angle_from_the_leaving_atom": 124}, {"atoms": "Ge3–F9", "group": "F", "length_ang": 1.876, "bond_order": 0.47, "charge": -0.64, "hydrogen_bonds_accepted": 0, "angle_from_the_leaving_atom": 94}], "imaginary_modes_counted_as_real_per_cm": ["36i"]}], "net_reaction": {"about": "That bond's reaction with the neutral reagent, between separate molecules in the continuum with no explicit water, each at 1 mol/L but for water, which is pure. Against eight measured equilibria, ωB97M-V's net reactions are 28 kJ/mol (109%) too favourable for the four in which HF replaces a borate's OH, and 6 (47%) off on average for the rest. Against the NBS tables (Wagman et al., J. Phys. Chem. Ref. Data 11, Suppl. 2, 1982), ωB97M-V in SMD hydrates a lone HF 14 kJ/mol (43%) too weakly, and a water 4 kJ/mol (16%) too strongly, which by itself makes the side with HF too high.", "smiles": "F + [GeH3][O][Ge]([GeH3])([O][GeH3])[O][GeH3] >> [F][Ge]([O][GeH3])([O][GeH3])[O][GeH3] + [GeH4]", "free_energy_at_25_C_kJ_per_mol": {"ωB97M-V": -38.7, "PBE0-D3(BJ)": -27.2, "r²SCAN-D4": -41.0, "LC-ωPBE-D3(BJ)": -35.8, "ωB97M-V in C-PCM": -38.7}, "energy_without_thermal_terms_by_ωB97M-V_kJ_per_mol": -24.6}, "other_saddles_or_held_points": {"about": "These are the structures' own B3LYP-D4 energies, with no thermal terms, above the reactants' complex. None is on the paths above.", "list": [{"between": ["the reactants' complex", "intermediate 3"], "is_a_saddle": true, "energy_kJ_per_mol": 43.1, "changing_bonds_ang": ["Ge–F 2.55", "O–H 1.05", "O–H 1.48"]}, {"between": ["intermediate 3", "intermediate 2"], "is_a_saddle": true, "energy_kJ_per_mol": 166.5, "changing_bonds_ang": ["Ge–Ge 3.45"]}, {"between": ["the products' complex", "a side reaction's product"], "is_a_saddle": true, "energy_kJ_per_mol": 185.2, "changing_bonds_ang": ["Ge–Ge 3.42", "O–H 1.57", "O–H 1.38", "O–H 1.02", "O–H 1.09"]}]}, "starts_in_the_search": 8213, "series": ["Ge–GeH₃, with GeH₃ or OGeH₃ on the centre, in which what changes is the number of OGeH₃ groups on the centre", "Ge(OGeH₃)₃–GeH₃ with each etchant"], "structures_ang": {"the separate cluster": ["Ge -2.378 0.585 1.246", "O -1.010 -0.612 1.182", "Ge 0.105 -0.882 -0.197", "Ge 0.377 -3.234 -0.734", "O -0.560 0.072 -1.564", "Ge 0.073 1.659 -2.187", "O 1.650 -0.089 0.253", "Ge 1.926 1.007 1.677", "H -1.834 1.977 0.885", "H -3.463 0.126 0.258", "H -2.857 0.512 2.704", "H -0.980 -3.777 -1.207", "H 1.428 -3.355 -1.848", "H 0.842 -3.966 0.534", "H 0.149 2.653 -1.018", "H 1.456 1.411 -2.813", "H -0.968 2.078 -3.236", "H 0.876 2.129 1.649", "H 1.820 0.163 2.959", "H 3.349 1.541 1.456"], "the reactants' complex": ["Ge -3.093 -1.018 -0.495", "O -1.677 0.130 -0.376", "Ge -0.222 -0.040 0.671", "O 1.050 -0.777 -0.380", "Ge 1.324 -2.573 -0.641", "O -0.590 -1.356 1.817", "Ge -1.565 -1.283 3.353", "Ge 0.465 2.121 1.547", "F 3.078 2.253 -2.117", "O 1.255 0.787 -2.611", "O 3.529 0.526 0.102", "O -1.207 1.875 -2.385", "H -2.555 -2.399 -0.897", "H -3.971 -0.386 -1.584", "H -3.784 -1.045 0.877", "H 1.981 -3.120 0.633", "H -0.041 -3.215 -0.922", "H 2.263 -2.609 -1.853", "H -2.283 0.076 3.393", "H -0.562 -1.441 4.508", "H -2.544 -2.462 3.267", "H -0.782 2.782 2.151", "H 1.537 1.884 2.618", "H 1.014 2.946 0.376", "H -1.463 1.279 -1.635", "H 2.267 1.639 -2.347", "H 3.508 1.195 -0.607", "H 2.683 0.044 -0.017", "H 1.209 0.158 -1.845", "H 0.378 1.259 -2.590", "H -1.202 2.768 -2.008"], "saddle 1": ["Ge 1.420 1.457 -2.191", "O 0.087 0.758 -1.160", "Ge -0.131 0.912 0.615", "O -1.868 1.417 0.717", "Ge -3.225 0.830 -0.329", "O -0.231 -0.793 1.235", "Ge -1.215 -1.265 2.702", "Ge 1.127 2.456 1.998", "F 2.459 0.312 0.429", "O -0.856 -1.458 -2.390", "O 0.488 -2.623 -0.429", "O 2.773 -1.837 -0.603", "H 2.077 2.620 -1.439", "H 0.667 1.944 -3.443", "H 2.396 0.328 -2.545", "H -3.107 -0.695 -0.498", "H -3.135 1.548 -1.688", "H -4.500 1.221 0.436", "H -1.071 -0.127 3.724", "H -2.670 -1.459 2.250", "H -0.569 -2.575 3.172", "H 2.130 3.241 1.145", "H 0.122 3.430 2.645", "H 1.837 1.644 3.090", "H 2.667 -0.867 -0.156", "H -0.616 -0.592 -1.969", "H -1.811 -1.549 -2.243", "H 0.168 -1.962 0.276", "H -0.020 -2.334 -1.246", "H 1.587 -2.299 -0.573", "H 3.020 -1.685 -1.529"], "intermediate 1": ["Ge -0.887 3.149 0.967", "O -0.589 1.619 0.006", "Ge 0.756 0.427 0.361", "O 0.108 -1.081 1.153", "Ge 0.281 -1.485 2.918", "O 0.555 -0.355 -1.365", "Ge 1.141 -2.033 -1.691", "Ge 3.116 1.008 0.214", "F 0.830 1.237 2.172", "O -2.596 0.515 -1.024", "O -2.284 -1.747 0.148", "O -1.218 0.349 -3.176", "H -1.559 2.798 2.301", "H -1.856 3.915 0.047", "H 0.444 3.892 1.126", "H 1.740 -1.270 3.345", "H -0.096 -2.979 2.956", "H -0.711 -0.653 3.744", "H 0.001 -3.032 -1.417", "H 2.357 -2.317 -0.791", "H 1.533 -2.050 -3.181", "H 3.880 0.326 1.365", "H 3.723 0.565 -1.131", "H 3.263 2.535 0.360", "H -0.470 0.095 -2.551", "H -2.233 0.407 -1.974", "H -1.805 1.023 -0.559", "H -2.558 -0.422 -0.598", "H -2.145 -2.462 -0.493", "H -1.377 -1.560 0.526", "H -1.343 -0.415 -3.759"], "saddle 2": ["Ge 1.288 -1.162 -2.590", "O 0.948 0.326 -1.561", "Ge 1.058 0.584 0.174", "O 2.081 -0.522 1.058", "Ge 2.804 -0.432 2.740", "O -0.413 1.251 0.906", "Ge -1.286 0.810 2.474", "Ge -0.569 -2.386 0.499", "F 2.027 2.091 0.167", "O -2.562 -0.445 -1.487", "O -2.027 1.989 -0.990", "O -0.278 2.405 -2.803", "H 1.883 -0.533 -3.857", "H 2.284 -2.037 -1.824", "H -0.053 -1.854 -2.850", "H 2.058 -1.492 3.559", "H 4.285 -0.776 2.527", "H 2.590 0.992 3.270", "H -1.709 2.186 3.005", "H -0.274 0.094 3.370", "H -2.476 -0.065 2.070", "H -1.841 -3.349 0.366", "H 0.509 -3.493 0.113", "H -0.419 -2.540 2.076", "H -3.415 -0.766 -1.154", "H -1.881 -0.911 -0.935", "H -1.423 1.823 -0.191", "H -2.340 1.032 -1.228", "H -1.382 2.262 -1.748", "H 0.306 1.689 -2.447", "H 0.227 3.228 -2.710"], "intermediate 2": ["Ge -2.746 -0.565 2.185", "O -1.393 -1.132 1.058", "Ge -1.360 -1.138 -0.693", "O 0.292 -1.194 -1.301", "Ge 0.935 -0.348 -2.824", "O -2.350 0.040 -1.507", "Ge -2.629 1.840 -1.288", "Ge 1.421 2.012 0.866", "F -2.065 -2.685 -1.177", "O 2.233 -1.879 0.286", "O 0.985 -1.233 2.402", "O 3.852 0.029 -0.247", "H -2.808 -1.671 3.243", "H -2.264 0.780 2.736", "H -4.013 -0.459 1.330", "H 0.022 -0.802 -3.969", "H 2.360 -0.898 -2.911", "H 0.868 1.156 -2.549", "H -2.809 2.103 0.211", "H -3.915 2.063 -2.095", "H -1.415 2.559 -1.887", "H 0.947 3.512 1.160", "H 1.183 1.524 2.385", "H -0.011 1.514 0.366", "H 1.162 -0.283 2.552", "H 1.474 -1.699 -0.361", "H 2.938 -1.153 0.072", "H 1.818 -1.635 1.206", "H 0.098 -1.235 1.964", "H 3.948 0.095 -1.212", "H 3.240 0.784 0.000"], "saddle 3": ["Ge -1.619 0.032 2.536", "O -1.008 -1.049 1.175", "Ge -1.276 -0.993 -0.555", "O 0.246 -0.830 -1.412", "Ge 0.660 -0.045 -3.027", "O -2.599 -0.001 -1.095", "Ge -2.834 1.760 -1.545", "Ge 1.084 2.333 0.544", "F -1.815 -2.637 -0.930", "O 2.331 -1.894 -0.046", "O 0.834 -2.937 1.937", "O 3.329 0.126 0.917", "H -2.204 -0.966 3.544", "H -0.375 0.753 3.064", "H -2.669 0.974 1.940", "H 1.820 -0.909 -3.533", "H 1.070 1.395 -2.704", "H -0.598 -0.136 -3.900", "H -3.038 2.533 -0.237", "H -4.105 1.700 -2.404", "H -1.602 2.216 -2.333", "H 1.137 3.418 -0.619", "H 0.647 3.332 1.703", "H -0.373 1.795 0.220", "H 0.481 -3.826 1.782", "H 1.596 -1.540 -0.611", "H 2.887 -0.805 0.501", "H 1.858 -2.377 0.685", "H 0.093 -2.322 1.719", "H 2.590 0.901 0.809", "H 3.452 0.001 1.875"], "the products' complex": ["Ge 1.023 -3.110 1.458", "O 0.424 -1.383 1.383", "Ge -0.260 -0.599 -0.073", "O 0.874 -0.096 -1.342", "Ge 1.435 -1.067 -2.772", "O 0.060 1.184 0.706", "Ge 1.630 2.157 0.506", "Ge -1.219 2.106 -3.140", "F -0.624 -2.229 -0.906", "O -0.803 -0.714 3.725", "O -2.004 -0.180 -0.031", "O -1.339 1.768 2.816", "H 1.775 -3.145 2.797", "H 1.953 -3.346 0.261", "H -0.192 -4.049 1.460", "H 2.442 -0.122 -3.445", "H 2.108 -2.351 -2.264", "H 0.232 -1.358 -3.682", "H 1.535 3.169 1.655", "H 1.558 2.803 -0.876", "H 2.774 1.156 0.675", "H -2.049 3.030 -4.053", "H -1.821 0.692 -3.172", "H 0.230 2.063 -3.652", "H -0.366 -0.987 2.879", "H -2.520 -0.923 -0.381", "H -1.563 -1.308 3.817", "H -1.248 2.654 -1.706", "H -2.278 1.868 2.596", "H -0.504 1.441 1.510", "H -1.262 0.876 3.249"], "intermediate 3": ["Ge 0.901 3.175 -0.322", "O 0.461 1.478 0.185", "Ge -0.788 0.464 -0.618", "O -0.761 -0.666 1.309", "Ge -0.939 0.253 2.899", "O -0.030 -0.996 -1.335", "Ge -0.789 -2.646 -1.491", "Ge -3.197 0.753 -0.387", "F -0.689 1.441 -2.216", "O 2.797 0.058 0.580", "O 1.494 -2.104 1.576", "O 2.573 -0.768 -2.075", "H 1.778 3.102 -1.581", "H -0.396 3.963 -0.552", "H 1.688 3.698 0.889", "H 0.471 0.639 3.361", "H -1.810 1.456 2.532", "H -1.635 -0.713 3.869", "H -2.255 -2.519 -1.049", "H -0.651 -3.013 -2.976", "H 0.015 -3.592 -0.588", "H -3.744 -0.090 0.773", "H -3.453 2.249 -0.143", "H -3.822 0.320 -1.722", "H 0.040 -1.260 1.360", "H 1.972 0.599 0.545", "H 2.908 -0.211 -0.360", "H 1.536 -2.807 0.911", "H 2.073 -1.376 1.223", "H 2.648 -0.044 -2.714", "H 1.604 -0.841 -1.881"]}, "run_times": ["search by a learned potential (OrbMol-v2) plus a model of solvation (31 atoms): 769 s on 32 vCPUs (Intel Xeon).", "convergence of saddles, with the descents to their ends, by B3LYP-D4 in C-PCM water, in PySCF, 6 runs (31 atoms): 1,190 to 3,006 s each on 16 vCPUs (AMD EPYC, Intel Xeon).", "relaxation of the lowest candidates by B3LYP-D4 in C-PCM water, in PySCF, 6 runs (31 atoms): 89 to 1,427 s each on 16 vCPUs (AMD EPYC, Intel Xeon).", "vibrations by B3LYP-D4 in C-PCM water, in PySCF, 8 runs (31 atoms): 1,488 to 1,950 s each on 32 vCPUs (AMD EPYC, Intel Xeon).", "def2-TZVPD single points in PySCF, in four functionals in SMD water, and in ωB97M-V also in C-PCM and a vacuum, 9 runs (31 atoms): 963 to 1,554 s each on 8 vCPUs (AMD EPYC).", "search by a learned potential (OrbMol-v2) plus a model of solvation, 3 runs (11 to 20 atoms): 214 to 257 s each on 16 vCPUs (AMD EPYC).", "relaxation of the lowest candidates by B3LYP-D4 in C-PCM water, in PySCF, 2 runs (17 to 20 atoms): 281 to 415 s each on 8 vCPUs (AMD EPYC, Intel Xeon).", "vibrations by B3LYP-D4 in C-PCM water, in PySCF, 2 runs (17 to 20 atoms): 476 to 810 s each on 16 vCPUs (Intel Xeon).", "relaxation of the lowest candidates by B3LYP-D4 in C-PCM water, in PySCF, 3 runs (2 to 11 atoms): 12 to 117 s each on 4 vCPUs (AMD EPYC).", "vibrations by B3LYP-D4 in C-PCM water, in PySCF, 3 runs (2 to 11 atoms): 7 to 113 s each on 4 vCPUs (AMD EPYC).", "search by a learned potential (OrbMol-v2) plus a model of solvation, 2 runs (2 to 5 atoms): 11 to 15 s each on 4 vCPUs (AMD EPYC).", "def2-TZVPD single points in PySCF, in four functionals in SMD water, and in ωB97M-V also in C-PCM and a vacuum, 5 runs (2 to 20 atoms): 11 to 673 s each on 4 vCPUs (AMD EPYC)."]}